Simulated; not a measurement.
{"formula": "Na2TlSn2Cl7", "space_group": "Imm2", "property": "relaxed structure and formation energy", "method": {"name": "r²SCAN+rVV10", "program": "our DFT code"}, "notes": ["A learned potential took the relaxation's first steps, and DFT finished it. No distortion of lower symmetry was looked for, except any that an order of spins or orbitals brings, so the crystal may be unstable against one.", "The values with spin–orbit coupling rest on a further run, with no atom moved. All the others leave it out. In our tests on six compounds, our DFT code and VASP differed by 0.01 eV per atom on average in the coupling's effect on the formation energy.", "The hull is built from a list of measured and predicted phases of these elements, in the same method. Most of those were relaxed by a learned potential and then loosely by DFT, which in a few left the potential's cell as it was.", "Without spin–orbit coupling, which lowers free atoms of Tl, Pb, Bi and Po, the cohesive energy is too high.", "A label such as Cl1 counts that element's sites, in the structure's order.", "The formation energy is relative to bcc Na, hcp Tl, grey Sn and Cl₂ molecules.", "Our list of phases has no other structure of this formula, so none was compared.", "Without spin–orbit coupling, the gap in r²SCAN+rVV10 of a halide of Tl or Pb is typically about 10% too narrow.", "With spin–orbit coupling a gap in r²SCAN+rVV10 is usually too narrow, so it needn't be nearer the real one than the gap without."], "values": {"formation_energy_eV_per_atom": -1.475, "energy_above_hull_meV_per_atom": 67, "cohesive_energy_eV_per_atom": 3.2, "band_gap_eV": 2.09, "gap_is_direct": true, "least_direct_gap_eV": 2.09, "density_g_per_cm3": 3.47, "volume_Å3_per_atom": 29.33, "magnetic_order": "none", "formation_energy_with_spin_orbit_eV_per_atom": -1.454, "band_gap_with_spin_orbit_eV": 1.96, "least_direct_gap_with_spin_orbit_eV": 1.96, "dimensions_of_bonding": 3, "is_polar": true, "nearest_neighbours_Å": {"Sn–Cl": 2.56, "Na–Cl": 2.79, "Tl–Cl": 3.22}, "neighbours": {"Na": "6 Cl at 2.79 to 2.88 Å [NaCl₆ octahedron, angles 82 to 96°]", "Tl": "4 Cl (2 at 3.22 and 2 at 3.26 Å) [TlCl₄, all to one side, with angles of 73, 109 and 120°]", "Sn": "6 Cl at 2.56 to 3.12 Å", "Cl1": "2 Sn at 2.76 Å (162° apart) and 2 Tl at 3.22 Å", "Cl2": "2 Sn at 2.80 Å, 1 Na at 2.88 Å and 1 Tl at 3.26 Å", "Cl3": "4 Na (2 at 2.79, 1 at 2.83 and 1 at 2.85 Å) and 1 Sn at 2.81 Å", "Cl4": "2 Sn at 2.56 and 3.12 Å and 1 Na at 2.80 Å"}, "shortest_distances_of_other_pairs_Å": {"Na–Sn": 3.95, "Na–Na": 3.98}, "lowest_mixture_of_other_formulas": [{"formula": "TlSn2Cl5", "space_group": "I4/mcm", "share_of_atoms": 0.667, "formation_energy_eV_per_atom": -1.239, "structure_is_by_analogy": true}, {"formula": "NaCl", "space_group": "Fm-3m", "share_of_atoms": 0.333, "formation_energy_eV_per_atom": -2.147, "structure_is_from": "the Materials Project"}], "energy_above_that_mixture_meV_per_atom": 67}, "structure": {"cell": {"a": 5.582, "b": 22.21, "c": 5.678}, "sites": [["Na", "4d", 0, 0.2487, 0], ["Tl", "2a", 0, 0, 0.3484], ["Sn", "4d", 0, 0.3772, 0.4904], ["Cl", "2b", 0, 0.5, 0.5647], ["Cl", "4d", 0, 0.119, 0.0136], ["Cl", "4d", 0, 0.2505, 0.5014], ["Cl", "4d", 0, 0.3739, 0.9417]], "relaxed_in": "r²SCAN+rVV10", "before_relaxation": {"source": "a calculated one from the Alexandria database", "space_group": "Imm2", "cell": {"a": 5.704, "b": 23.218, "c": 5.761}, "sites": [["Na", "4d", 0, 0.2477, 0], ["Tl", "2a", 0, 0, 0.3354], ["Sn", "4d", 0, 0.3784, 0.5117], ["Cl", "2b", 0, 0.5, 0.5901], ["Cl", "4d", 0, 0.1206, 0.0234], ["Cl", "4d", 0, 0.2578, 0.4987], ["Cl", "4d", 0, 0.3694, 0.9623]]}}, "notes_on_the_results": {"notes": ["Through its 6 Cl, Na shares edges with 4 Na and 4 Sn, and corners with 4 Na (Na–Cl–Na 178 to 179°) and 1 Tl. Through its 4 Cl, Tl shares edges with 4 Sn, and corners with 2 Na and 2 Tl (Tl–Cl–Tl 120°). Through its 6 Cl, Sn shares edges with 4 Na and 2 Tl, and corners with 5 Sn (Sn–Cl–Sn 162 to 177°).", "No moments survive from a start with parallel spins.", "The band gap is direct, at the zone-boundary point k = (0.5, 0.5, 0.5). Here k is in the reciprocal axes of the conventional cell."], "on_the_method": {"known_error": "On compounds with a large volume per atom in our tests, it missed measured formation enthalpies by 0.06 eV per atom and volumes by 1.7% on average. Its competing phases and elements may have used any of our builds. Put on one zero, their energies agreed within 0.13 meV per atom in nine of ten, but about one magnetic run in fifty ended in another state."}}, "run_times": {"relaxation_and_ground_state": ["The learned potential PET-MAD, first guess at the structure, which DFT may not use (12 atoms): 11 s on 4 vCPUs (Intel Xeon).", "Our DFT code, r²SCAN+rVV10 single point, 2 runs (12 atoms): 9 s (25 k-points, spin-polarised) and 11 s (24 k-points) on 4 vCPUs.", "Our DFT code, r²SCAN+rVV10 relaxation (12 atoms, 25 k-points, 10 steps): 19 s on 4 vCPUs (AMD EPYC).", "Our DFT code, r²SCAN+rVV10 relaxation (12 atoms, 147 k-points, 2 steps): 15 s on 16 vCPUs (Intel Xeon).", "Our DFT code, r²SCAN+rVV10 single point with band energies (12 atoms, 25 k-points, bands at 53 k-points): 9 s on 16 vCPUs (AMD EPYC).", "Our DFT code, r²SCAN+rVV10 single point with band energies, 2 runs (12 atoms, 25 k-points): 7 s (bands at 11 k-points) and 7 s (bands at 9 k-points) on 4 vCPUs (AMD EPYC).", "Our DFT code, r²SCAN+rVV10+SOC single point with band energies, 2 runs (12 atoms, 24 k-points): 12 s (bands at 9 k-points) and 70 s (with a search for the band edges over many further k-points) on 16 vCPUs.", "Together these used 33 vCPU-minutes."]}}